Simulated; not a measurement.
{"step": "CH3N(CH)CH3* → CH3N(C)CH3* + H*", "face": "Ru(0001)", "about": "Part of a network of reactions for the thermal atomic layer deposition of Ru on itself. The slab was cut from the crystal at rev-vdW-DF2's lattice (a = 2.711, c = 4.276 Å), and is 6.4 Å thick, with its lowest 50% of atoms held. In rev-vdW-DF2's tests of this slab with Cl, CO and an adatom, a finer k-mesh than the energies' moved an energy of adsorption by up to 0.01 eV (0.5%), a wider cell (where the site was the same) by 0.01 eV (0.6%), and more held layers by 0.07 eV (3.3%), where the percentages are of those energies' mean size.", "method": "Plane-wave PAW DFT in our DFT code. rev-vdW-DF2 made the structures and vibrations, from starts that learned potentials proposed, and r²SCAN+rVV10, optB88-vdW and RPBE are single points on those structures. optB88-vdW is close kin to rev-vdW-DF2, so their agreement shows little, and RPBE has no dispersion, so it binds large fragments too weakly. A star marks what is adsorbed. Each fragment is alone in its cell on a clean face, where a film that grows is crowded and rough. Energies are electronic, with no zero-point energy unless they say so. The slab is Ru64, with its lowest 32 atoms held, in a cell of 1.02 nm² by 22.5 Å, with a dipole correction. Its k-mesh is 2×2 shifted for structures and 3×3 shifted for energies, which are extrapolated from a Gaussian smearing of 0.2 eV. Each energy had a search for lower electronic states. rev-vdW-DF2's also tested for a magnet, and the other methods have spin only where it found one. Wavenumbers are with the slab held still, so by the reduced mass the stretch of a bond to one of its atoms is too low, by up to about half where that atom is much the lighter. Reactants and products are each at their lowest found, and apart, from runs that aren't among those timed here. Atoms count as bonded within 1.22 times the sum of their covalent radii plus 0.1 Å, and hollows of different stacking aren't told apart.", "search": "The learned potential PET-MAD began 18 scans and 40 guesses with the bonds half made, and refined the lowest, which it also tried at 24 other places. Another learned potential climbed from 32 copies of the lowest tops. DFT tried 2 of the lowest paths, and a lower one may exist. Moves between sites and conformers are taken to be faster than the step. One calculator jumped between all these structures, which is the likely cause of any warning on its trajectory's energy.", "known_errors": ["Against 15 barriers of small molecules on Ru, Rh, Ir and NiAl, derived from measurements (three are those of functionals that match molecular beams, one of them RPBE), the mean absolute error was 0.41 eV (46% of the mean size) in rev-vdW-DF2, 0.50 (55%) in r²SCAN+rVV10, 0.35 (39%) in optB88-vdW and 0.16 (18%) in RPBE. On average rev-vdW-DF2 put the 7 from the gas 0.56 eV (77%) too low, the 5 splittings on the surface 0.29 eV (31%) too low and the 3 recombinations 0.28 eV (22%) too high. In rev-vdW-DF2, 29 differences between them of over 0.2 eV (0.87 on average) were 58% off, and 86% had the right sign. So rev-vdW-DF2 missed our pass mark (0.2 eV and 25%, with differences under 50% off and 85% right in sign). RPBE met it. Trends between faces are barely tested. No measured case had a halogen, a precursor or a large ligand, or was on Mo or a silicide.", "A random 162 steps were searched again on PET-MAD alone, about three times as hard and from another seed. In rev-vdW-DF2 its top was over 0.1 eV lower (about 14% of a typical barrier) in 24, and that much higher in 11. Only 10 of the lower ones were converged saddles that lead to the products, and those were at most 0.5 eV lower.", "As a test of the program alone, VASP made r²SCAN+rVV10 single points on the same structures for 1099 steps of smaller fragments without spin. Its barriers differed from our DFT code's by a mean 0.004 eV (0.6% of their mean size), and by at most 0.03."], "outcome": "The top is a saddle that was converged on DFT's forces, with a negative curvature along its mode. DFT relaxations from its two sides gave the structures before and after it. Those could stop at 0.05 eV/Å, so either may be a shelf and no true minimum.", "top_above_the_reactants_eV": {"rev-vdW-DF2": 0.06, "r²SCAN+rVV10": -0.01, "optB88-vdW": 0.15, "RPBE": 0.05, "range": "0.16 eV, of values near zero (0.16 eV without RPBE)"}, "reaction_energy_eV": {"rev-vdW-DF2": -0.66, "r²SCAN+rVV10": -0.77, "optB88-vdW": -0.58, "RPBE": -0.7, "range": "0.19 eV, 28% of their mean size (0.19 eV without RPBE)", "signs": "agree"}, "rates": {"about": "By transition-state theory, at kT/h over the highest in free energy of the top and the two sides, with no tunnelling, diffusion or count of equivalent paths. Where two fragments meet, a constant is per site, and is to be multiplied by both coverages. The adsorbate's atoms vibrate harmonically on a rigid slab, with imaginary modes and those under 50 cm⁻¹ raised to that, which understates the entropy of what is loosely bound.", "°C": [200, 300, 400], "forward": {"rev-vdW-DF2_zero_point_change_to_the_top_eV": -0.12, "rev-vdW-DF2_prefactor_over_the_top_at_300_°C_per_s": "1.6e+13", "log10_rate_constant_per_s": {"rev-vdW-DF2": [13.0, 13.1, 13.1], "r²SCAN+rVV10": [13.0, 13.1, 13.1], "optB88-vdW": [12.8, 12.9, 13.0], "RPBE": [13.0, 13.1, 13.1], "range": [0.2, 0.2, 0.1], "range_without_RPBE": [0.2, 0.2, 0.1]}}, "backward": {"rev-vdW-DF2_zero_point_change_to_the_top_eV": -0.01, "rev-vdW-DF2_prefactor_over_the_top_at_300_°C_per_s": "6.4e+12", "log10_rate_constant_per_s": {"rev-vdW-DF2": [4.4, 5.9, 7.0], "r²SCAN+rVV10": [3.3, 5.0, 6.1], "optB88-vdW": [5.1, 6.5, 7.5], "RPBE": [4.1, 5.6, 6.7], "range": [1.8, 1.5, 1.4], "range_without_RPBE": [1.8, 1.5, 1.4]}}}, "in_rev-vdW-DF2": {"apart": {"CH3N(CH)CH3*": "C to 2 Ru; N to 1 Ru", "CH3N(C)CH3*": "C to 3 Ru; N to 1 Ru", "H*": "H to 3 Ru"}, "along_the_path": {"before": {"eV_against_the_top_on_the_structures_mesh": -0.07, "parting_C1–H2_Å": 1.19, "bonded": "C to 3 Ru; H to 1 Ru; N to 1 Ru"}, "top": {"eV_against_the_top_on_the_structures_mesh": 0.0, "parting_C1–H2_Å": 1.45, "bonded": "C to 3 Ru; H to 1 Ru; N to 1 Ru"}, "after": {"eV_against_the_top_on_the_structures_mesh": -0.72, "parting_C1–H2_Å": 3.12, "bonded": "C to 3 Ru; H to 3 Ru; N to 1 Ru"}}, "at_the_top": {"bonds_to_the_slab_Å": {"C1–Ru(s)": [2.02, 2.03, 2.1], "H2–Ru(s)": [1.7], "N3–Ru(s)": [2.28]}, "own_bonds_Å": {"C1–N3": 1.41, "N3–C4": 1.47, "N3–C8": 1.47}, "bader_charge_e": -0.33, "bader_charges_e": {"C1": -0.09, "N3": -0.99, "C4": 0.3, "C8": 0.3}, "work_function_eV": {"clean": 5.3, "with_it": 4.21}, "d_band_centre_of_the_bonded_atoms_when_clean_eV": -1.46, "largest_move_of_a_slab_atom_Å": 0.11, "wavenumbers_cm-1": "688i 97 114 147 205 228 244 303 350 433 527 597 659 838 999 1036 1070 1127 1154 1254 1372 1398 1403 1418 1424 1441 1775 2904 2906 2969 2976 3027 3028", "structure_Å": "C1 0.00 0.00 1.32; H2 -1.11 -0.84 1.74; N3 0.03 1.05 2.26; C4 1.27 1.26 3.04; H5 1.34 2.32 3.32; H6 2.14 0.98 2.43; H7 1.25 0.63 3.94; C8 -1.16 1.34 3.07; H9 -1.18 0.68 3.96; H10 -2.07 1.16 2.48; H11 -1.14 2.39 3.39; Ru(s) -1.42 -0.75 0.07; Ru(s) 1.40 -0.76 0.08; Ru(s) -0.01 1.70 0.08"}}, "run_times": ["a search for a fragment's poses with the learned potential PET-MAD (75 atoms): 356 s on 16 vCPUs (AMD EPYC).", "a search for a step's saddles with the learned potential PET-MAD (75 atoms): 834 s on 16 vCPUs (AMD EPYC).", "rev-vdW-DF2 search for a saddle and its ends in our DFT code, with the learned potential PET-MAD choosing the steps (75 atoms): 568 s on 16 vCPUs (Intel Xeon).", "rev-vdW-DF2 relaxation of a slab in our DFT code (64 atoms): 29 s on 16 vCPUs (AMD EPYC).", "rev-vdW-DF2 single point on a slab in our DFT code, with a search for lower electronic states, 3 runs (64 to 75 atoms): 16 to 310 s each on 16 vCPUs (AMD EPYC).", "r²SCAN+rVV10 single point on a slab in our DFT code, with a search for lower electronic states, 2 runs (64 to 75 atoms): 130 to 334 s each on 16 vCPUs (AMD EPYC, Intel Xeon).", "optB88-vdW single point on a slab in our DFT code, with a search for lower electronic states, 2 runs (64 to 75 atoms): 32 to 46 s each on 16 vCPUs (AMD EPYC).", "RPBE single point on a slab in our DFT code, with a search for lower electronic states, 2 runs (64 to 75 atoms): 24 to 112 s each on 16 vCPUs (AMD EPYC, Intel Xeon).", "searches for saddles and their ends with a learned potential, and not DFT (75 atoms): 22 s on one shared H100.", "rev-vdW-DF2 force constants of an adsorbate by finite differences in our DFT code, 2 runs (75 atoms): 1,621 to 2,267 s each on 16 vCPUs (Intel Xeon)."]}